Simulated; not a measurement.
{"material": "amorphous Sn₆₃In₂₁Ga₁₆ oxide", "family": "amorphous oxide semiconductors", "design": {"base": "Sn", "second": "In", "second_percent": 21, "third": "Ga", "third_percent": 16, "fourth": null, "fourth_percent": 0}, "nominal_atomic_percent": {"Ga": 5.68, "In": 7.46, "O": 64.48, "Sn": 22.38}, "method": "One cell of this glass, which learned potentials quenched from the melt and DFT then relaxed. One cell's values scatter about the glass's. Springs kept the hot anions from pairing. So fast a quench leaves more disorder than a real glass has, and the composition may really crystallise or unmix. VASP then calculated the cells in r²SCAN+rVV10 at one k-point, without spin. A cell counts as relaxed if no force is over 0.15 eV/Å. A learned potential proposes how the ions follow a strain or a field, and directions in which it slides are pinned. That can leave one cell's modulus a fifth too high. The moduli are Voigt's averages, an upper bound. Neighbours are counted within 1.32 times the cation's usual distance to its three nearest anions, and their means are over the cations. The mean bond length averages each kind of bond's median. The formation energy is from the elements' crystals and molecules, whose runs had their own cutoff and k-meshes, with no correction. The electrons' responses are plain r²SCAN's. ε∞ is from our DFT code, by perturbation theory on a 3×3×3 mesh, with the cells as VASP had relaxed them. The ions' part of κ is VASP's, with Born charges from a finite field at one k-point. The spectrum is VASP's, of independent electrons on a 3×3×3 mesh, with the empty bands raised by HSE06's shift. Tauc's line is fitted where α is 30,000 to 200,000 per cm, and no gap is given where it ends well below the cells' lowest transitions. The index is at 633 nm, from our DFT code's ε∞, with that spectrum's dispersion.", "check_against_measurements": {"summary": "Against measurements on dense films and bulk glasses of oxides and oxynitrides, this method's mean error, and its root-mean-square error in a change, were: density 1% low and 5% (45 cases); Young's modulus 18% low and 21% (29 cases); index 1% high and 3% (34 cases); dielectric constant κ 3% low and 37% (76 cases); Tauc gap 13% low and 23% (31 cases, and 1 with no value). Over amorphous materials of all sorts, they were 1% high and 2% for 50 bond lengths, and 1% high and 13% for 53 coordination numbers. No formation energy or thermal conductivity was compared. Those cases had ε∞ from VASP's finite field at one k-point, so the index and κ with our DFT code's ε∞ haven't been compared with measurements.", "properties": {"density": {"bar": "met", "least_change_taken_as_resolved": "12%"}, "Young's modulus": {"bar": "missed, with an error in a change of 21% (23% among films), against a bar of 11% and 64% for predicting no change", "least_change_taken_as_resolved": "26%"}, "refractive index": {"bar": "missed, with an error in a change of 4.1% among films, against a bar of 3.5% and 19% for predicting no change", "least_change_taken_as_resolved": "7%"}, "dielectric constant κ": {"bar": "missed, with an error in a change of 37% (45% among films), against a bar of 15% and 90% for predicting no change", "least_change_taken_as_resolved": "57%"}, "mean bond length": {"bar": "missed, with an error in a change of 2.7% among films, against a bar of 2% and 22% for predicting no change", "least_change_taken_as_resolved": "4%"}, "mean coordination number": {"bar": "missed, with an error in a change of 13% (15% among films), against a bar of 10% and 69% for predicting no change", "least_change_taken_as_resolved": "17%"}}}, "atoms_in_the_cell": {"Ga": 6, "In": 8, "O": 67, "Sn": 23}, "density_g_per_cm3": 6.395, "youngs_modulus_gpa": 112.706, "mean_coordination": 5.595, "mean_bond_length_angstrom": 2.063, "formation_energy_ev_per_atom": -1.77, "static_dielectric_constant": 14.444, "refractive_index": 2.118, "bulk_modulus_gpa": 85.987, "shear_modulus_gpa": 43.973, "electronic_dielectric_constant": 4.255, "hse06_gap_between_levels_at_gamma_ev": 2.257, "failures": [], "structure_from_the_learned_potential": {"cubic_cell_side_angstrom": 11.037, "positions_angstrom": {"Ga": [[6.003, 8.588, 4.216], [4.218, 7.476, 10.788], [2.824, 9.395, 3.279], [2.841, 0.326, 5.222], [6.734, 2.83, 4.65], [10.467, 0.945, 2.098]], "In": [[2.743, 0.933, 0.433], [2.984, 10.357, 8.586], [6.532, 5.447, 10.36], [9.39, 9.155, 2.738], [9.373, 7.562, 10.735], [3.992, 5.622, 8.308], [3.941, 3.337, 5.31], [6.577, 5.555, 2.947]], "O": [[1.715, 10.687, 10.24], [0.874, 1.659, 0.938], [5.52, 9.212, 10.877], [4.061, 8.887, 4.567], [1.562, 7.219, 5.635], [7.42, 7.233, 6.341], [3.754, 3.75, 7.379], [10.992, 10.256, 1.768], [9.129, 1.453, 0.862], [10.859, 1.747, 5.611], [5.499, 7.006, 9.251], [2.428, 7.417, 3.14], [8.046, 8.5, 8.841], [10.541, 5.212, 1.944], [2.33, 2.032, 5.61], [1.667, 9.187, 7.556], [8.478, 9.178, 0.833], [6.45, 9.449, 5.801], [10.714, 6.259, 9.68], [1.914, 6.052, 7.981], [3.587, 0.21, 3.558], [0.113, 7.68, 1.225], [4.266, 0.542, 9.878], [7.522, 7.923, 3.112], [2.511, 8.114, 10.157], [6.892, 3.909, 6.424], [10.083, 5.387, 6.83], [8.075, 4.12, 2.169], [8.061, 5.13, 8.596], [3.994, 2.08, 1.682], [2.998, 2.942, 10.414], [10.464, 8.034, 7.401], [2.782, 9.825, 1.504], [10.754, 8.949, 9.856], [3.852, 10.883, 6.673], [7.701, 0.894, 6.563], [7.717, 6.621, 0.478], [5.185, 7.047, 1.291], [5.642, 9.921, 8.247], [6.275, 0.862, 0.653], [5.908, 9.825, 2.691], [8.585, 2.741, 4.687], [10.579, 8.038, 4.041], [5.838, 4.209, 1.027], [6.77, 1.772, 2.99], [9.878, 10.176, 6.25], [2.36, 1.359, 8.317], [5.47, 4.022, 4.004], [5.551, 4.026, 9.158], [3.79, 5.617, 10.497], [10.611, 3.424, 10.364], [1.562, 10.087, 4.659], [2.856, 5.098, 5.212], [4.512, 7.107, 6.866], [5.407, 6.784, 4.141], [8.306, 5.456, 4.372], [8.196, 0.106, 9.397], [7.745, 2.86, 10.253], [5.37, 1.683, 5.272], [9.311, 0.108, 3.476], [0.213, 5.122, 4.374], [9.222, 2.796, 8.151], [2.182, 4.555, 1.724], [10.639, 0.595, 8.553], [0.774, 3.782, 7.638], [5.866, 1.568, 8.225], [10.714, 2.691, 2.807]], "Sn": [[3.575, 6.994, 5.004], [4.041, 2.399, 8.808], [5.834, 0.17, 6.554], [6.675, 8.409, 1.292], [0.842, 1.845, 7.217], [8.148, 5.495, 6.36], [0.973, 7.641, 8.725], [9.584, 4.141, 3.561], [1.063, 5.306, 6.217], [0.401, 8.86, 5.785], [0.618, 6.627, 2.943], [7.193, 3.14, 8.26], [10.153, 4.585, 8.724], [6.289, 8.097, 7.652], [6.223, 10.862, 9.96], [9.184, 0.846, 5.299], [3.852, 4.048, 0.792], [7.354, 2.538, 1.185], [9.506, 9.777, 8.267], [9.489, 1.653, 9.907], [1.136, 9.273, 0.457], [5.21, 0.654, 2.511], [0.529, 3.613, 1.149]]}}, "structure_relaxed_by_dft": {"cubic_cell_side_angstrom": 11.01, "positions_angstrom": {"Ga": [[6.005, 8.573, 4.229], [4.26, 7.483, 10.766], [2.821, 9.371, 3.26], [2.787, 0.346, 5.18], [6.733, 2.838, 4.645], [10.461, 0.934, 2.101]], "In": [[2.761, 0.943, 0.455], [2.996, 10.307, 8.575], [6.594, 5.411, 10.315], [9.37, 9.148, 2.78], [9.465, 7.458, 10.85], [3.97, 5.616, 8.324], [3.941, 3.343, 5.291], [6.521, 5.549, 2.888]], "O": [[1.693, 10.704, 10.208], [0.891, 1.656, 0.951], [5.52, 9.163, 10.867], [4.061, 8.894, 4.575], [1.556, 7.204, 5.632], [7.327, 7.197, 6.302], [3.738, 3.757, 7.358], [11.006, 10.205, 1.796], [9.117, 1.43, 0.85], [10.874, 1.617, 5.578], [5.522, 6.963, 9.249], [2.464, 7.393, 3.137], [7.957, 8.512, 8.771], [10.493, 5.224, 1.901], [2.316, 2.065, 5.591], [1.61, 9.208, 7.523], [8.511, 9.138, 0.844], [6.444, 9.452, 5.815], [10.708, 6.214, 9.652], [1.897, 6.022, 7.964], [3.532, 0.228, 3.507], [0.235, 7.621, 1.178], [4.256, 0.569, 9.89], [7.534, 7.931, 3.141], [2.563, 8.15, 10.055], [6.843, 3.912, 6.402], [10.052, 5.369, 6.79], [8.061, 4.103, 2.14], [8.045, 5.102, 8.572], [4.006, 2.123, 1.7], [2.967, 2.974, 10.406], [10.414, 7.986, 7.38], [2.835, 9.767, 1.461], [10.712, 8.905, 9.842], [3.801, 10.864, 6.636], [7.639, 0.946, 6.552], [7.733, 6.589, 0.507], [5.224, 7.01, 1.324], [5.525, 9.892, 8.248], [6.254, 0.844, 0.676], [5.897, 9.815, 2.696], [8.596, 2.76, 4.714], [10.58, 7.98, 4.003], [5.833, 4.202, 1.004], [6.799, 1.761, 2.999], [9.776, 10.107, 6.215], [2.361, 1.354, 8.311], [5.457, 4.013, 3.965], [5.528, 4.003, 9.149], [3.734, 5.643, 10.503], [10.568, 3.405, 10.328], [1.528, 10.053, 4.623], [2.858, 5.096, 5.191], [4.463, 7.126, 6.894], [5.401, 6.763, 4.163], [8.258, 5.452, 4.335], [8.142, 0.108, 9.37], [7.714, 2.84, 10.215], [5.342, 1.66, 5.205], [9.274, 0.122, 3.467], [0.226, 5.094, 4.345], [9.191, 2.77, 8.107], [2.148, 4.578, 1.743], [10.595, 0.561, 8.526], [0.756, 3.753, 7.602], [5.814, 1.566, 8.186], [10.68, 2.698, 2.796]], "Sn": [[3.576, 6.999, 5.017], [4.014, 2.418, 8.803], [5.776, 0.181, 6.54], [6.699, 8.399, 1.312], [0.853, 1.819, 7.194], [8.12, 5.492, 6.322], [0.972, 7.628, 8.687], [9.551, 4.151, 3.536], [1.069, 5.283, 6.19], [0.371, 8.832, 5.761], [0.675, 6.574, 2.91], [7.163, 3.107, 8.215], [10.127, 4.562, 8.682], [6.248, 8.091, 7.64], [6.188, 10.827, 9.945], [9.136, 0.841, 5.301], [3.837, 4.076, 0.81], [7.345, 2.516, 1.178], [9.464, 9.722, 8.253], [9.46, 1.631, 9.87], [1.164, 9.271, 0.434], [5.206, 0.682, 2.549], [0.517, 3.604, 1.135]]}}, "run_times": ["r²SCAN response to a field in our DFT code, 4 runs (96 to 104 atoms): 30 to 35 s each on one H100."]}